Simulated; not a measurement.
{"material": "amorphous SiO₂/largely crystalline HfO₂ with an oxide layer of 75% La and 25% B", "family": "dipole layers between amorphous silica and largely crystalline hafnia", "design": {"dopant": "B", "codopant": "La", "share": 75}, "added_cations_1e14_per_cm2": {"B": 1.81, "La": 5.44}, "method": "Learned potentials made this structure. NEP89 quenched the two films, and PET-MAD relaxed them, and then, with every mass set to 25 u, melted the middle of the stack at 5000 K, held it at 3200 K for 4.5 ps, cooled it to 1400 K in 9 ps and then to 100 K, and relaxed it. r²SCAN at 500 eV (PAW, Γ point, dipole correction) then relaxed it for up to 12 steps, towards 0.12 eV/Å. Atoms tagged 0 stayed where the potentials put them, and those tagged 2 moved as one body. The undoped stacks' and crystalline oxides' values were calculated beforehand in the DFT code, with the same PAW files. A threshold shift is the vacuum step of a blank, which is the same stack with a layer of HfO₂, less this stack's.", "check_against_measurements": "This method missed its check: for six elements, differences between mean shifts were 0.32 V off, where 0.25 was allowed and predicting no change gives 0.44. That supports a large change's direction, and not its size. The other quantities are unchecked.", "limits": "There is no silicon channel, gate metal or fixed charge, and the layer was put at the interface by hand. The potentials have no explicit long-range electrostatics. PET-MAD's energies favour large dipoles more than r²SCAN's do, so it probably exaggerates differences between layers. The slab's free faces can set its gap. The melt's height is fixed by an assumed volume for each oxide, which the added thickness mostly repeats.", "note": "This is one small glass. Its step scatters from glass to glass by 0.6 to 1.2 V, depending on the layer, so only the mean of many is a prediction. A state's shares are as the DFT code divides it among the atoms, and another division would give other shares.", "zero_of_the_shifts": "The blank only adds HfO₂ to HfO₂, which should shift nothing, yet its vacuum step lies 0.26 ± 0.05 V from that of the stack with no layer, for an unknown cause. So the zero of these shifts is unsure by about that much, and those from the blank were mostly more negative than the measured ones.", "threshold_shift_of_all_cells_V": {"mean": -0.609, "standard_error": 0.068, "cells": 127, "mean_from_the_stack_with_no_layer": -0.345}, "r2SCAN": {"vacuum_step_hafnia_less_silica_eV": -1.031, "slab_gap_eV": 3.884, "highest_filled_state_shares": {"Si": 0.0, "O": 0.92, "Hf": 0.08, "La": 0.0, "B": 0.0}, "lowest_empty_state_shares": {"Si": 0.0, "O": 0.41, "Hf": 0.59, "La": 0.0, "B": 0.0}, "threshold_shift_V": -0.387, "largest_force_left_eV_per_angstrom": 0.266, "dopants": {"B": {"effective_coordination_number": 3.42, "oxygen_bond_angstrom": 1.424, "share_of_its_oxygens_on_Si": 0.57, "share_of_its_oxygens_on_Hf": 0.29}, "La": {"effective_coordination_number": 5.03, "oxygen_bond_angstrom": 2.419, "share_of_its_oxygens_on_Si": 0.72, "share_of_its_oxygens_on_Hf": 0.38}}, "Si_O_Si_bridges": 38, "oxygens_on_one_Si": 20, "O_O_bonds": 0}, "structure_from_the_learned_potentials": {"cell_angstrom": [10.5, 10.5, 29.0], "elements": "Si O O Si Si Si Si O O Si Si O Si O O O O O O Si O O Si O O O O Si O Si O Si O O O O O O Si O O O Si O Si O Si Si O Si O Si Si O O Si O O O O O O O Si O Si O O O O O O O O O Hf Hf Hf O O O Hf O Hf O Hf O Hf Hf Hf O O O Hf O O Hf Hf O O Hf Hf O O O Hf O O Hf O O Hf O O O O O Hf Hf O O Hf O O Hf O O Hf Hf O O O O O O O O O O O Hf O O O O O O O O La O La La La B O B O O La O O La O", "tags": "00011000001101010111011001100101111101110100111110001101111001001010101012121222221222212211211211212121112211121121212211221222211121121121112211111111111111111111", "positions_angstrom": [[0.76, 0.581, 5.781], [4.452, 4.374, 7.947], [8.65, 3.185, 6.67], [3.732, 3.894, 12.073], [8.322, 9.17, 12.876], [4.683, 7.5, 6.481], [5.706, 1.906, 5.874], [0.191, 9.733, 6.488], [2.17, 0.05, 5.129], [8.631, 1.666, 6.081], [5.093, 9.116, 13.25], [2.511, 5.717, 9.489], [9.533, 9.768, 7.631], [9.981, 6.945, 9.791], [4.379, 6.017, 5.868], [1.967, 1.982, 13.996], [1.183, 1.844, 6.707], [10.085, 9.631, 9.178], [6.764, 5.059, 13.432], [3.357, 6.529, 16.524], [5.341, 3.475, 5.609], [5.489, 9.736, 8.879], [8.935, 5.672, 9.755], [3.704, 10.429, 7.384], [3.813, 7.754, 7.837], [2.271, 0.865, 11.573], [0.724, 8.57, 11.378], [9.352, 4.511, 7.274], [2.787, 3.875, 5.97], [1.566, 2.047, 12.416], [4.206, 8.718, 5.49], [8.204, 4.415, 13.829], [4.919, 9.811, 14.687], [4.504, 6.887, 17.721], [8.245, 2.906, 13.174], [4.536, 2.953, 13.074], [7.197, 1.58, 5.331], [4.538, 10.118, 12.089], [3.253, 4.363, 9.111], [9.147, 8.376, 13.982], [8.646, 0.603, 7.324], [4.118, 3.927, 10.473], [1.56, 3.396, 6.918], [2.054, 3.38, 8.463], [4.412, 8.521, 9.17], [10.479, 1.847, 12.311], [9.983, 8.509, 10.394], [3.536, 0.144, 10.921], [4.866, 7.437, 10.245], [7.62, 7.162, 7.629], [9.89, 1.242, 5.088], [4.726, 0.668, 8.414], [5.511, 10.305, 16.119], [6.32, 3.928, 17.412], [8.622, 8.436, 7.626], [9.265, 1.672, 13.377], [7.512, 6.524, 9.154], [4.15, 1.206, 9.82], [3.992, 5.455, 12.604], [9.582, 4.357, 8.87], [0.354, 4.46, 6.639], [6.68, 8.773, 12.942], [4.675, 0.869, 5.154], [4.265, 4.461, 6.323], [8.607, 8.711, 11.312], [3.661, 10.243, 5.759], [3.173, 9.308, 10.011], [8.454, 5.859, 7.045], [9.791, 1.679, 14.922], [5.608, 1.663, 7.491], [8.35, 5.243, 11.154], [6.298, 7.531, 6.742], [10.178, 5.109, 20.237], [6.537, 1.521, 23.91], [2.378, 9.526, 18.746], [5.099, 1.52, 22.384], [3.99, 10.376, 19.666], [10.355, 5.016, 22.38], [6.212, 10.269, 22.097], [8.982, 5.014, 23.848], [3.686, 6.776, 21.904], [10.349, 1.52, 22.381], [7.423, 6.734, 17.889], [5.097, 8.521, 22.39], [3.684, 10.273, 21.901], [7.685, 10.268, 23.482], [8.944, 3.26, 21.896], [8.169, 4.841, 17.266], [7.687, 6.768, 23.482], [7.688, 3.265, 23.48], [8.447, 0.284, 13.092], [7.431, 8.371, 19.907], [3.726, 8.525, 23.862], [2.795, 3.002, 19.903], [5.158, 5.029, 20.244], [8.938, 6.77, 21.897], [8.793, 6.872, 19.722], [7.752, 0.023, 20.074], [1.285, 8.52, 23.909], [7.908, 4.677, 19.357], [2.435, 6.77, 23.486], [5.924, 3.401, 19.281], [6.22, 3.268, 22.088], [4.818, 1.684, 20.319], [9.574, 5.236, 13.823], [0.541, 10.267, 19.356], [0.971, 3.268, 22.089], [6.543, 5.016, 23.91], [0.989, 5.563, 18.56], [2.405, 7.828, 16.22], [4.352, 9.979, 17.251], [2.436, 3.268, 23.483], [2.787, 1.325, 16.042], [4.67, 8.4, 20.094], [0.964, 6.77, 22.096], [2.083, 7.125, 18.958], [0.962, 10.271, 22.095], [9.376, 3.186, 19.678], [2.432, 10.271, 23.486], [8.978, 8.52, 23.852], [4.048, 3.17, 18.461], [6.144, 8.244, 18.282], [3.728, 1.52, 23.858], [3.693, 3.266, 21.9], [3.692, 6.524, 19.788], [6.212, 6.771, 22.098], [1.291, 5.017, 23.909], [10.349, 8.521, 22.382], [5.104, 5.017, 22.385], [4.099, 6.059, 15.09], [10.218, 4.986, 16.677], [7.802, 4.091, 15.413], [8.934, 10.271, 21.895], [0.6, 0.215, 17.326], [2.223, 1.075, 19.938], [6.538, 8.519, 23.912], [8.976, 10.27, 18.607], [10.242, 8.599, 20.299], [1.285, 1.523, 23.91], [2.399, 5.274, 16.952], [2.336, 9.816, 16.701], [6.042, 10.268, 19.058], [3.731, 5.019, 23.854], [8.978, 1.515, 23.855], [7.503, 2.039, 19.793], [4.341, 7.682, 13.178], [6.15, 1.275, 15.969], [9.06, 2.846, 17.685], [0.957, 3.332, 18.765], [0.222, 6.879, 14.809], [2.189, 6.617, 13.639], [5.442, 3.556, 15.129], [8.482, 0.734, 16.612], [6.435, 6.411, 11.613], [2.265, 0.925, 14.821], [6.724, 9.296, 16.605], [3.59, 6.439, 13.745], [2.117, 3.514, 12.002], [10.003, 6.893, 18.246], [2.412, 7.1, 11.21], [2.42, 4.975, 20.101], [10.121, 1.386, 20.312], [0.832, 2.947, 16.438], [1.927, 10.132, 14.676]]}, "structure_after_r2SCAN": {"cell_angstrom": [10.5, 10.5, 29.0], "elements": "Si O O Si Si Si Si O O Si Si O Si O O O O O O Si O O Si O O O O Si O Si O Si O O O O O O Si O O O Si O Si O Si Si O Si O Si Si O O Si O O O O O O O Si O Si O O O O O O O O O Hf Hf Hf O O O Hf O Hf O Hf O Hf Hf Hf O O O Hf O O Hf Hf O O Hf Hf O O O Hf O O Hf O O Hf O O O O O Hf Hf O O Hf O O Hf O O Hf Hf O O O O O O O O O O O Hf O O O O O O O O La O La La La B O B O O La O O La O", "tags": "00011000001101010111011001100101111101110100111110001101111001001010101012121222221222212211211211212121112211121121212211221222211121121121112211111111111111111111", "positions_angstrom": [[0.76, 0.581, 5.781], [4.452, 4.374, 7.947], [8.65, 3.185, 6.67], [3.589, 3.898, 11.98], [8.007, 9.52, 12.703], [4.683, 7.5, 6.481], [5.706, 1.906, 5.874], [0.191, 9.733, 6.488], [2.17, 0.05, 5.129], [8.631, 1.666, 6.081], [4.798, 9.172, 13.142], [2.5, 5.727, 9.376], [9.533, 9.768, 7.631], [9.919, 6.952, 9.836], [4.379, 6.017, 5.868], [1.636, 1.727, 13.624], [1.183, 1.844, 6.707], [10.039, 9.613, 9.211], [6.478, 5.189, 13.219], [3.259, 6.379, 16.241], [5.341, 3.475, 5.609], [5.47, 9.744, 8.901], [8.89, 5.652, 9.754], [3.704, 10.429, 7.384], [3.813, 7.754, 7.837], [1.944, 0.935, 11.149], [0.499, 8.526, 11.558], [9.352, 4.511, 7.274], [2.787, 3.875, 5.97], [1.304, 2.086, 12.08], [4.206, 8.718, 5.49], [8.018, 4.733, 13.508], [4.554, 9.72, 14.639], [4.394, 6.784, 17.408], [8.148, 3.241, 12.854], [4.312, 2.965, 13.034], [7.197, 1.58, 5.331], [4.132, 10.205, 12.076], [3.242, 4.355, 9.078], [8.81, 9.083, 14.024], [8.646, 0.603, 7.324], [4.038, 3.844, 10.412], [1.56, 3.396, 6.918], [2.054, 3.38, 8.463], [4.342, 8.573, 9.138], [10.213, 2.051, 11.892], [9.852, 8.514, 10.448], [3.3, 0.198, 10.773], [4.737, 7.496, 10.226], [7.62, 7.162, 7.629], [9.89, 1.242, 5.088], [4.726, 0.668, 8.414], [5.409, 10.237, 15.947], [6.411, 3.758, 17.105], [8.622, 8.436, 7.626], [9.011, 1.902, 12.979], [7.484, 6.536, 9.137], [4.106, 1.223, 9.779], [3.835, 5.482, 12.37], [9.582, 4.357, 8.87], [0.354, 4.46, 6.639], [6.412, 9.035, 12.801], [4.675, 0.869, 5.154], [4.265, 4.461, 6.323], [8.413, 8.724, 11.291], [3.661, 10.243, 5.759], [3.031, 9.343, 9.866], [8.454, 5.859, 7.045], [9.525, 1.702, 14.507], [5.608, 1.663, 7.491], [8.243, 5.231, 11.117], [6.298, 7.531, 6.742], [10.152, 4.863, 19.895], [6.475, 1.293, 23.544], [2.306, 9.282, 18.386], [5.037, 1.292, 22.018], [3.933, 10.187, 19.296], [10.293, 4.788, 22.014], [6.15, 10.041, 21.731], [8.92, 4.786, 23.482], [3.624, 6.548, 21.538], [10.287, 1.292, 22.015], [7.274, 6.518, 17.649], [5.035, 8.293, 22.023], [3.622, 10.045, 21.535], [7.623, 10.04, 23.116], [8.882, 3.032, 21.53], [8.285, 4.736, 16.934], [7.625, 6.54, 23.116], [7.626, 3.037, 23.114], [8.073, 0.626, 12.538], [7.394, 8.16, 19.645], [3.664, 8.297, 23.496], [2.805, 2.782, 19.49], [5.081, 4.819, 19.88], [8.876, 6.542, 21.531], [8.634, 6.564, 19.418], [7.756, -0.193, 19.691], [1.223, 8.292, 23.543], [7.863, 4.486, 19.094], [2.373, 6.542, 23.12], [5.936, 3.211, 18.928], [6.158, 3.04, 21.722], [4.75, 1.492, 19.948], [9.181, 5.85, 13.533], [0.477, 10.02, 18.971], [0.909, 3.04, 21.723], [6.481, 4.788, 23.543], [0.928, 5.317, 18.202], [2.285, 7.664, 15.935], [4.23, 10.138, 17.088], [2.374, 3.04, 23.117], [2.61, 1.096, 15.578], [4.602, 8.18, 19.748], [0.902, 6.542, 21.73], [1.936, 6.91, 18.662], [0.9, 10.043, 21.729], [9.333, 2.948, 19.303], [2.37, 10.043, 23.12], [8.916, 8.292, 23.486], [4.076, 2.954, 18.04], [6.073, 8.028, 18.051], [3.666, 1.292, 23.492], [3.631, 3.038, 21.534], [3.586, 6.31, 19.437], [6.15, 6.543, 21.732], [1.229, 4.789, 23.543], [10.287, 8.293, 22.016], [5.042, 4.789, 22.019], [3.997, 5.972, 14.806], [10.293, 4.818, 16.211], [7.746, 4.317, 15.081], [8.872, 10.043, 21.529], [0.515, -0.074, 16.917], [2.169, 0.869, 19.536], [6.476, 8.291, 23.546], [8.901, 10.008, 18.166], [10.194, 8.386, 19.917], [1.223, 1.295, 23.544], [2.44, 5.066, 16.707], [2.317, 9.668, 16.372], [6.015, 10.052, 18.77], [3.669, 4.791, 23.488], [8.916, 1.287, 23.488], [7.471, 1.829, 19.424], [4.205, 7.683, 12.992], [6.198, 1.094, 15.642], [9.037, 2.76, 17.314], [0.941, 3.097, 18.396], [0.148, 7.333, 14.322], [2.068, 6.604, 13.408], [5.429, 3.508, 14.997], [8.544, 0.187, 16.018], [6.396, 6.633, 11.533], [1.98, 0.666, 14.421], [6.501, 9.078, 16.326], [3.484, 6.389, 13.506], [1.96, 3.559, 11.877], [9.771, 6.477, 17.869], [2.295, 7.122, 11.045], [2.374, 4.733, 19.732], [10.033, 1.122, 19.929], [0.707, 2.786, 16.045], [1.604, 9.866, 14.348]]}, "run_times": ["melt and quench of 2 cells with the learned potential PET-MAD, 64 runs (164 atoms): 2,073 to 5,187 s each on 4 vCPUs (AMD EPYC, Intel Xeon).", "r²SCAN relaxation, 127 runs (164 atoms): 141 to 1,256 s each on 16 vCPUs (AMD EPYC, Intel Xeon).", "HSE06 single point, 4 runs (164 atoms): 614 to 1,033 s each on 16 vCPUs (Intel Xeon)."]}